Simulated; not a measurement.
{"property": "how strain changes a hop's barrier", "host": "wurtzite AlN", "formula": "AlN", "defect": "Ge on a site of Al paired with a vacancy of Al", "symbol": "Ge_Al–v_Al", "method": "Plane-wave PAW DFT, in a supercell of 160 sites with one k-point away from Γ, Gaussian smearing of 0.01 eV and no symmetry, at 0 K and without vibrations, dispersion or spin–orbit coupling. The starts are the lowest form and the highest saddle of the lowest path for long-range travel that a search with elastic bands had found in r²SCAN, without strain and with an older build. That path keeps the vacancy within 4.4 Å of the guest. r²SCAN relaxed the atoms to 0.005 eV/Å without strain, and to 0.01 at each strain of the series. The saddle, to twice those forces, came from a minimum-mode search that tested its curvature and order once but not its ends, and was mostly followed by relaxations across that mode and our own Newton steps along it. HSE06 and PBEsol each moved the atoms again, without strain. Each method has its own lattice and elastic constants, and its cutoff's middle is 570 eV in r²SCAN, 510 eV in HSE06 and 510 eV in PBEsol. Each relaxed cell was searched for lower electronic states. A strained one starts from the unstrained structure and magnetic order, so another form may come lower under strain. Dipoles come from the stress less the perfect supercell's, averaged over the defect's own symmetry. Charged formation energies have Kumagai and Oba's correction, with r²SCAN's static permittivity and its slope in the strain. Their dipoles take the band edge's own slope, in place of the program's estimated offset. A barrier is a plain difference of energies.", "known_error": "This kind missed its check against measurements. The main methods missed five measured migration volumes, all small, by 93% of their mean size on average. Only one was in a host with a gap, germanium, where r²SCAN has the right sign but over twice the size. No saddle's anisotropy was checked. A migration volume can depend on the supercell's size, mostly in oxides and Ge. In r²SCAN a larger supercell changed 13 of 77 migration volumes by over 10% and 0.5 Å³, with a median of 19% among those. Ten of them were among the 32 in oxides, and two among the five in Ge.", "definitions": "Strain and stress are positive in tension. The conventional cell's a lies along x and its b in the plane of x and y, and tensors are listed as xx, yy, zz, yz, xz and xy. The elastic dipole is minus the formation energy's slope in the strain, with the atoms' chemical potentials fixed. The relaxation volume is that energy's slope in the pressure, where 1 Å³ is 6.24 meV/GPa. It's the crystal's change of volume at a fixed number of sites. An atom's listed neighbours are only its nearest, and may leave out bonds that are over about a tenth longer. So these volumes and the series leave out the new site that a vacancy's atom may take elsewhere, which its formation volume and enthalpy would include. A charged defect's values depend on where its electrons go, and have the Fermi level tied to the valence band's top unless they name the conduction band. Where a strain splits either edge, dipoles and slopes take its mean. The barrier is the saddle's energy over the lowest form's, which needn't lie beside it, and leaves out the defect's formation. The migration dipole is the saddle's less the mean over the lowest form's orientations, and a positive migration volume means that pressure raises the barrier. Under biaxial strain the crystal is a film on the named plane with a free face, and under uniaxial stress a bar along the named direction with free sides, both by linear elasticity. Slopes are for the printed orientation under each equivalent plane or direction. The series takes at each sign the one that lowers the energy most, as if the defect could turn, and does so for the form and the saddle separately, so it gives the easiest copy of this hop, which needn't be enough for long-range travel. The barrier's slopes hold only while a strain splits the lowest form's orientations by less than kT.", "notes": ["Another saddle on the path lay within 0.15 eV of this one, and could become the highest under strain.", "Another form lay within 0.15 eV of the lowest, and could fall below it under strain.", "Another path's top lay within 0.15 eV of this saddle, and could come lower under strain.", "This charge needn't be the stable one at a given Fermi level.", "Without strain, one such path runs only within one plane, or any equivalent one, and the search found none as low that spreads further."], "host_crystal": {"space_group": "P6_3mc", "a_b_c_Å": {"r²SCAN": [3.107, 3.107, 4.979], "HSE06": [3.105, 3.105, 4.968], "PBEsol": [3.113, 3.113, 4.982]}, "volume_per_atom_Å3": {"r²SCAN": 10.41, "HSE06": 10.37, "PBEsol": 10.45}, "bulk_modulus_GPa": {"r²SCAN": 210, "HSE06": 212, "PBEsol": 200}, "elastic_constants_in_r²SCAN_GPa": {"C11": 407, "C12": 137, "C13": 105, "C33": 383, "C44": 123, "C66": 135}, "band_gap_eV": {"r²SCAN": 4.91, "HSE06": 5.62, "PBEsol": 4.11}, "gap_under_pressure_meV_per_GPa": {"r²SCAN": 42.1, "HSE06": 43.7, "PBEsol": 41.2}}, "lowest_form": {"charge": -2, "net_spin_μB": 0, "structure_in_r²SCAN": {"point_group_within_0.1_Å": "m", "in_words": "One Ge has 4 N at 1.78 to 1.91 Å, and lies on a site of Al, which in the perfect crystal has 4 neighbours at a mean 1.89 Å. A site of Al, which in the perfect crystal has 4 neighbours at a mean 1.89 Å, is empty, with 3 N at 2.08 to 2.09 Å and 1 N at 2.31 Å from its middle. The host's other largest moves are N by 0.41 Å.", "nearest_atoms_Å": ["Ge -0.77 0.45 -1.20", "N -0.95 0.55 0.56", "N 0.75 -0.44 -1.87", "N -2.32 -0.45 -1.89", "N -0.77 2.23 -1.89", "N 2.49 0.55 0.58", "N 0.77 -2.44 0.57", "N 0.77 -0.45 3.52"]}, "Bader_charges_and_volumes_in_r²SCAN": "Ge +2.07 e and 8.6 Å³; the perfect host's Al +2.50 e and 3.7 Å³; the perfect host's N -2.50 e and 17.1 Å³", "elastic_dipole_eV": {"r²SCAN": [16.2, 16.2, -7.7, -0.1, 0.1, 0.1], "HSE06": [16.8, 16.8, -7.3, -0.1, 0.2, 0.1], "PBEsol": [15.6, 15.6, -8.5, -0.1, 0.2, 0.1]}, "relaxation_volume_Å3": {"r²SCAN": 5.5, "HSE06": 5.9, "PBEsol": 5.2}, "relaxation_volume_with_the_Fermi_level_at_the_conduction_band_Å3": {"r²SCAN": -8.0, "HSE06": -8.1, "PBEsol": -8.0}}, "saddle": {"charge": -2, "net_spin_μB": 0, "structure_in_r²SCAN": {"point_group_within_0.1_Å": "m", "in_words": "One Ge has 4 N at 1.82 to 1.91 Å and 1 Al at 2.62 Å, and lies 0.19 Å from a site of Al, which in the perfect crystal has 4 neighbours at a mean 1.89 Å. One Al lies between the sites, with 1 N at 1.74 Å and 2 N at 2.10 to 2.11 Å. A site of Al, which in the perfect crystal has 4 neighbours at a mean 1.89 Å, is empty, with 4 N at 1.94 to 2.09 Å from its middle. A site of Al, which in the perfect crystal has 4 neighbours at a mean 1.89 Å, is empty, with 4 N at 1.94 to 2.08 Å from its middle.", "nearest_atoms_Å": ["Al -0.43 0.24 0.29", "Ge 1.81 -1.04 -0.11", "N -1.61 0.93 -0.79", "N 0.22 -1.77 -0.64", "N 1.64 0.69 -0.64", "N 3.31 -1.91 -0.70", "N 1.70 -0.98 1.80", "N 0.04 1.59 1.84", "N -1.35 -0.83 1.85", "N -3.17 -1.94 -0.73", "N 0.09 3.74 -0.72"]}, "Bader_charges_and_volumes_in_r²SCAN": "Ge +2.02 e and 8.2 Å³; Al +2.48 e and 4.1 Å³", "elastic_dipole_eV": {"r²SCAN": [16.8, 8.1, -6.4, -1.2, 2.0, -7.5], "HSE06": [17.1, 8.3, -6.0, -1.1, 2.0, -7.6], "PBEsol": [15.5, 7.3, -7.3, -1.0, 1.8, -7.1]}, "relaxation_volume_Å3": {"r²SCAN": 4.1, "HSE06": 4.3, "PBEsol": 3.5}, "relaxation_volume_with_the_Fermi_level_at_the_conduction_band_Å3": {"r²SCAN": -9.4, "HSE06": -9.7, "PBEsol": -9.7}}, "hop": {"largest_moves_between_its_ends": "Al by (1.5, 2.6, 0.0) Å", "barrier_eV": {"r²SCAN": 2.46, "HSE06": 2.47, "PBEsol": 2.24}, "migration_dipole_eV": {"r²SCAN": [0.6, -8.1, 1.3, -1.2, 2.0, -7.5], "HSE06": [0.3, -8.5, 1.3, -1.1, 2.0, -7.6], "PBEsol": [-0.1, -8.3, 1.2, -1.0, 1.8, -7.1]}, "migration_volume_Å3": {"r²SCAN": -1.4, "HSE06": -1.6, "PBEsol": -1.7}, "slopes_of_the_barrier": {"meV_per_%_of_biaxial_strain": {"(0 0 1)": {"r²SCAN": 83, "HSE06": 89, "PBEsol": 91}}, "meV_per_%_of_strain_under_uniaxial_stress": {"[1 0 0], [0 1 0]": {"r²SCAN": -27, "HSE06": -25, "PBEsol": -22}, "[1 1 0]": {"r²SCAN": 142, "HSE06": 145, "PBEsol": 139}}}, "classical_rates_with_an_assumed_prefactor_of_1e13_per_s": {"at_400_°C": {"log10_of_hops_per_s": {"r²SCAN": -5.4, "HSE06": -5.5, "PBEsol": -3.8}, "factor_at_1_GPa_of_pressure": {"r²SCAN": 1.2, "HSE06": 1.2, "PBEsol": 1.2}, "range_of_the_methods_in_decades": 1.7}, "at_1000_°C": {"log10_of_hops_per_s": {"r²SCAN": 3.3, "HSE06": 3.2, "PBEsol": 4.1}, "factor_at_1_GPa_of_pressure": {"r²SCAN": 1.1, "HSE06": 1.1, "PBEsol": 1.1}, "range_of_the_methods_in_decades": 0.9}}}, "agreement_of_the_methods": "Each of the defect's volumes and slopes has 3 methods. Of the 8 that aren't close to zero, they agree on every sign, and their range is a median 10% of the largest size.", "series_in_r²SCAN": {"hydrostatic_pressure": {"volume_change_%": [-1.5, 0.0, 1.5], "pressure_GPa": [3.24, 0.0, -3.05], "lowest_form": {"mean_distance_from_Ge_to_its_4_nearest_N_Å": [1.864, 1.872, 1.879], "mean_distance_from_an_empty_site_of_Al_to_its_neighbours_Å": [2.118, 2.146, 2.174]}, "saddle": {"mean_distance_from_Ge_to_its_4_nearest_N_Å": [1.842, 1.848, 1.855], "mean_distance_from_an_empty_site_of_Al_to_its_neighbours_less_any_that_has_left_its_site_Å": [1.979, 1.998, 2.018]}, "barrier_eV": [2.428, 2.457, 2.484]}, "biaxial_strain_on_(0 0 1)": {"strain_%": [-2.0, -1.0, 0.0, 1.0, 2.0], "stress_GPa": [-10.58, -5.08, 0.0, 4.68, 8.97], "volume_change_per_unit_strain": 1.45, "lowest_form": {"mean_distance_from_Ge_to_its_4_nearest_N_Å": [1.854, 1.863, 1.872, 1.881, 1.89], "mean_distance_from_an_empty_site_of_Al_to_its_neighbours_Å": [2.076, 2.109, 2.146, 2.181, 2.212]}, "saddle": {"mean_distance_from_Ge_to_its_4_nearest_N_Å": [1.839, 1.844, 1.848, 1.853, 1.858], "mean_distance_from_an_empty_site_of_Al_to_its_neighbours_less_any_that_has_left_its_site_Å": [1.959, 1.978, 1.998, 2.018, 2.039]}, "barrier_eV": [2.294, 2.375, 2.457, 2.54, 2.62]}, "uniaxial_stress_along_[1 0 0]_unless_another_is_named": {"strain_%": [-1.0, 0.0, 1.0], "stress_GPa": [-3.56, 0.0, 3.39], "volume_change_per_unit_strain": 0.52, "lowest_form": {"direction": ["[1 0 0]", null, "[1 1 0]"], "mean_distance_from_Ge_to_its_4_nearest_N_Å": [1.869, 1.872, 1.875], "mean_distance_from_an_empty_site_of_Al_to_its_neighbours_Å": [2.133, 2.146, 2.159]}, "saddle": {"direction": ["[1 1 0]", null, "[1 0 0]"], "mean_distance_from_Ge_to_its_4_nearest_N_Å": [1.847, 1.848, 1.85], "mean_distance_from_an_empty_site_of_Al_to_its_neighbours_less_any_that_has_left_its_site_Å": [1.992, 1.998, 2.005]}, "barrier_eV": [2.317, 2.457, 2.434]}}, "run_times": ["r²SCAN relaxation and search for lower states of the perfect supercell, in the DFT code (160 atoms): 79 s on 8 vCPUs (AMD EPYC).", "r²SCAN relaxation and search for lower states, in the DFT code (159 atoms): 81 s on 8 vCPUs (AMD EPYC).", "r²SCAN relaxations and searches for lower states under strain of the perfect supercell, in the DFT code, 4 runs (160 atoms): 119 to 241 s each on 8 vCPUs (AMD EPYC).", "r²SCAN relaxations and searches for lower states under strain, in the DFT code (159 atoms): 929 s on 8 vCPUs (AMD EPYC).", "r²SCAN saddle search and search for lower states, in the DFT code (159 atoms): 347 s on 8 vCPUs (AMD EPYC).", "r²SCAN saddle searches and searches for lower states under strain, in the DFT code (159 atoms): 667 s on 8 vCPUs (AMD EPYC).", "HSE06 relaxation and search for lower states of the perfect supercell, in the DFT code (160 atoms): 27 s on one H200.", "HSE06 relaxation and search for lower states, in the DFT code (159 atoms): 20 s on one H200.", "HSE06 saddle search and search for lower states, in the DFT code (159 atoms): 20 s on one H200.", "PBEsol relaxation and search for lower states of the perfect supercell, in the DFT code (160 atoms): 36 s on 8 vCPUs (AMD EPYC).", "PBEsol relaxation and search for lower states, in the DFT code (159 atoms): 51 s on 8 vCPUs (AMD EPYC).", "PBEsol saddle search and search for lower states, in the DFT code (159 atoms): 49 s on 8 vCPUs (AMD EPYC)."]}